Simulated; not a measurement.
{"formula": "AuTi3N2", "space_group": "P6_3/mmc", "property": "Bader charges", "method": {"name": "r²SCAN, with Bader's analysis of the density", "program": "our DFT code", "known_error": "In our tests on over 100 crystals, our DFT code's and VASP's mean charges of an element differed by 0.01 e in the median, and by about 0.3 e at most, in perchlorates, where our DFT code's match a calculation with all the electrons."}, "notes": ["Sites are numbered by element in the order of the structure's list, and are given only where an element's atoms differ by 0.05 e or more.", "A Bader charge is not an oxidation state: in a salt it's usually smaller, and in an alloy it also counts how the atoms share the space.", "Our own script averages the atoms' charges, and gives any maximum of the density on a bond between two like atoms of a non-metal or metalloid to those atoms.", "Electrons between the atoms, as in an electride, count as an atom's unless the density has a maximum there.", "The values leave out spin–orbit coupling."], "structure": {"cell": {"a": 3.04, "c": 18.123}, "sites": [["Au", "2b", 0, 0, 0.25], ["Ti", "2a", 0, 0, 0], ["Ti", "4f", "1/3", "2/3", 0.1271], ["N", "4f", "1/3", "2/3", 0.5689]], "relaxed_in": "r²SCAN", "starting_structure": "a calculated one from the Open Quantum Materials Database"}, "values": {"mean_charges_e": {"Au": -1.21, "Ti": 1.65, "N": -1.87}, "charges_of_unlike_sites_e": {"Ti1": 1.71, "Ti2": 1.62}, "mean_basin_volumes_Å3": {"Au": 23.3, "Ti": 8.8, "N": 11.4}}, "ground_state": {"method": "r²SCAN", "program": "our DFT code", "energy_above_hull_meV_per_atom": 45, "magnetic_order": "none"}, "repeats": [{"of": "Bader's analysis", "report": ["The program critic2 divided VASP's r²SCAN density of our DFT code's structure among the atoms by Bader's method.", "Bader charges, in e, as each element's mean: Au −1.18, Ti +1.63 and N −1.85.", "Where an element's atoms differ, their charges by site are: Ti1 +1.69 and Ti2 +1.60."]}], "run_times": {"this_property": ["Our DFT code, r²SCAN single point with Bader charges (12 atoms, 768 k-points): 18 s on 4 vCPUs (AMD EPYC)."]}}